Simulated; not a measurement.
{"formula": "BaNiIO6", "space_group": "P312", "property": "refractive index and optical absorption", "method": {"name": "r²SCAN by independent particles, moved to HSE06's gap, without excitons, local fields, phonons or spin–orbit coupling", "program": "dft", "known_error": "We have no test on magnets, and in our tests on 54 other crystals with direct gaps over 1.2 eV, it missed the refractive index measured below the gap by 3% on average."}, "notes": ["HSE06 can hold up moments and open a false gap in a compound that is really a metal, as many with one d electron or a mixed valence are.", "The onsets share the error of HSE06's gap. In our tests on 44 magnetic insulators of 3d metals, HSE06 missed the measured gap, mostly an edge of absorption, by 0.7 eV on average, and was usually too wide.", "Coordinates of k are in the reciprocal axes of the conventional cell.", "The remaining notes are on the crystal's structure and ground state.", "r²SCAN can choose the wrong magnetic order, or give one to a crystal that really has none."], "caution": "Some of these results are doubtful; see the notes after them.", "structure": {"cell": {"a": 5.107, "c": 5.823}, "sites": [["Ba", "1a", 0, 0, 0], ["Ni", "1d", "1/3", "2/3", 0.5], ["I", "1f", "2/3", "1/3", 0.5], ["O", "6l", 0.3866, 0.0098, 0.6849]], "relaxed_in": "r²SCAN", "starting_structure": "a calculated one from the Materials Project"}, "values": {"refractive_index_at_long_wavelengths": 2.01, "electronic_permittivity": 4.04, "refractive_index_at_589_nm": 2.21, "refractive_index_at_589_nm_by_polarisation": {"across c": 2.34, "along c": 1.94}, "birefringence_at_long_wavelengths": 0.262, "birefringence_at_589_nm": 0.496, "abbe_number": null, "onset_of_direct_absorption_at_1_per_μm_eV": 2.32, "onset_above_band_gap_eV": 0.14, "onset_of_direct_absorption_at_10_per_μm_eV": 2.37, "direct_absorption_at_589_nm_per_μm": 0, "efficiency_of_an_ideal_solar_cell_0.5_μm_thick_by_direct_absorption_percent": 10.9}, "ground_state": {"method": "r²SCAN", "program": "dft", "energy_above_hull_meV_per_atom": 0, "magnetic_order": "ferromagnetic", "kind_of_order_is_decided_in_this_method": false}, "notes_on_the_results": {"notes": ["Every transition is moved up by 1.59 eV, which makes the least direct gap 2.32 eV, as in HSE06. The band gap in HSE06 is 2.18 eV, and without phonons nothing is absorbed between the two.", "The transition across r²SCAN's least direct gap, at a point near k = (0.36, −0.18, 0.34), is weak: its Kane energy 2|p|²/m is 0.04 eV, as a mean over polarisations (0.06 across c and 0.00 along c). No transition at that point up to 3.0 eV higher has a mean Kane energy of 1 eV. But absorption is strong just above that gap, so the transition across the least direct gap doesn't describe the edge.", "Some polarisation reaches 1 per μm at 2.32 eV, and at 2.42 eV all of them do, a spread of 0.09 eV. By axis, it is first reached at 2.32 eV across c and 2.41 eV along c.", "Up to 9 eV, the mean ε₂, smoothed by 0.1 eV, has 5 peaks, of which the lowest in energy and the most prominent are 2.4 at 2.5 eV, 1.4 at 3.4 eV, 2.5 at 4.3 eV and 3.0 at 5.7 eV.", "The mean index doesn't rise from 656 nm to 486, where it is 2.13 and 1.64, so it has no Abbe number.", "Sunlight (AM1.5G) offers 11.0 mA/cm² above the band gap of 2.18 eV, of which a film 500 nm thick on a mirror, with no reflection at its front, absorbs 6.4 by direct transitions. With only the radiative loss of a perfect absorber with that gap, a film's efficiency would be 10.9%. That is as uncertain as the absorption near the edge.", "The shift exceeds the gap that it corrects, so the strength of the absorption near the edge is uncertain. Where that absorption is strong, the index is uncertain too, even at long wavelengths. In a magnet one shift for all transitions is crude, and those within an ion's own shell, which colour many such crystals, are missing. Its magnetic order, with its orbitals, has less symmetry than the given structure, and so adds to any difference between polarisations. Domains, or warmth, would average that part out. If p, d or f levels of I form a band edge, spin–orbit coupling mixes them, which can brighten a weak or forbidden transition, though not one that parity forbids, and can shrink the spread between polarisations.", "The order of its spins splits polarisations that the given structure makes alike, so the spread of the onsets is unsure, and the birefringence may owe something to that order.", "The remaining notes are on the crystal's structure and ground state.", "The magnetic order is undecided, since the lowest states are too close to rank with confidence.", "A distortion to a lower symmetry strains the crystal by up to 1.7% and shifts atoms by up to 0.07 Å, which is averaged out in the structure that is given.", "Without a U, the gap in r²SCAN of a compound with moments on an open d shell can be several times too narrow."]}, "run_times": {"this_property": ["HSE06 single point with band energies (9 atoms, 48 k-points, bands at 5 k-points, spin-polarised): 44 s on 16 vCPUs (Intel Xeon).", "r²SCAN single point with independent-particle optics (9 atoms, 300 k-points, 80 bands, k·p interpolation between the k-points, spin-polarised): 66 s on 16 vCPUs (Intel Xeon).", "r²SCAN single point with independent-particle optics (9 atoms, 300 k-points, 1 k-point for the optics, 23 empty bands, spin-polarised): 38 s on 16 vCPUs (Intel Xeon).", "Together these used 39 vCPU-minutes."]}}